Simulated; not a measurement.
{"material": "Hf0.5Zr0.5O2 with Sc on 6.25% of the cation sites and compensating vacancies on 1.56% of the O sites, as a (111) film at +3% biaxial strain", "wanted": "its permittivity, stiffness and piezoelectric constants", "series": ["Hf0.5Zr0.5O2 with 2 X on cation sites and 1 anion vacancy, in a cell of 32 formula units, as a (111) film at +3% strain: the element X changes", "Hf0.5Zr0.5O2 with 2 Sc on cation sites and 1 anion vacancy, in a cell of 32 formula units, as a (111) film: the strain changes", "Fluorite oxides with 2 Sc on cation sites and 1 anion vacancy, in a cell of 32 formula units, as a (111) film at +3% strain: the host changes"], "method": "Plane-wave PAW DFT in our DFT code, at 0 K, in a neutral periodic cell of 32 formula units, Hf15Zr15Sc2O63, with a smooth cutoff centred at 570 eV (510 in HSE06). Structures were searched with the learned potential PET-MAD, and relaxed on the forces of r²SCAN+rVV10. The cations are in one fixed quasi-random arrangement. Vacancies and guest anions are on the lowest sites that a search of each stress-free phase found. The search for the tetragonal phase leans against forms in which Hf and Zr lose their eighth bond, so such a form can lie lower. The film is a bulk cell with no surfaces, whose plane is held at this strain from the same composition's stress-free polar phase (positive is tensile). It can stretch and shear out of that plane. The other phases are clamped to that plane, each in the lowest of the orientations that fit it best. One that wasn't found may last in an orientation that fits less well. Values in r²SCAN, PBEsol and LDA are each relaxed again in that functional, on its own lattice. Gaps are between the last filled and the first empty level on four k-points that include Γ, after a search for lower electronic states, and HSE06's are on the r²SCAN+rVV10 structures. Optical permittivities and Born charges are by perturbation theory, on k-points that our DFT code refines. The ions' harmonic response, the stiffness and the Berry phases are by finite differences on the k-point (¼, ¼, ¼).", "definitions": "Permittivities are relative and at fixed strain, stiffnesses are at fixed field, and piezoelectric constants are the proper ones. All are those of one domain, with no part from moving walls, hopping defects or a change of phase. Axes 1, 2 and 3 are x, y and z, which lie along or near each cell's a, b and c. In the polar phase a is the long axis, and c points along the polarisation as counted from the fluorite structure. The tetragonal phase has a cell like the fluorite's, and its fourfold axis is that of its largest shift, which is usually a. d33f is along the normal of the film, with the plane across it clamped. A mean is a third of the trace. Stiffnesses are the slopes of the stress in the strained state, and C13 is that of σ3. The effective polar frequency is that at which one vibration with all the Born charges' strength would give the ions' part of the permittivity. The shifts are means along axis 3, for a field or a strain along it, and linearity is tested only there. Coordinations are Hoppe's effective ones.", "known_errors": ["Mean errors of r²SCAN+rVV10 against measurements at room temperature, with marks that were set beforehand: monoclinic and polar fluorites' static permittivity, 17% on 4 values (mark 25%); bulk yttria-stabilised zirconia's static permittivity, 21% on 4 values (mark 20%) and 44% on 1 change with doping, which misses; doped tetragonal and cubic films' static permittivity, 41% on 6 values (mark 25%), which misses; yttria-stabilised zirconia's optical permittivity, 9% on 1 value (mark 10%).", "For HfO2 and its alloys alone, the sizes were off by these amounts: static permittivity −31 to +145% (8 values).", "For ZrO2 and its alloys alone, the sizes were off by these amounts: static permittivity −11 to +27% (6 values); optical permittivity +9% (1 value).", "Laboratories differ by up to about half on these permittivities. Stiffnesses, piezoelectric constants, strained films and uncompensated vacancies weren't checked against measurements.", "Against denser k-meshes, in one or two doped cells, the semilocal permittivities, stiffnesses and e33 moved by 0.2% at most, and the shears' e by under 2%, but the one k-point splits tetragonal HfO2's two equal principal values by up to 6%.", "In 16 polar cells VASP, along our DFT code's patterns of shifts, differed on average by 2.9% in the ions' part of ε33, 3.7% in e33 and 0.6% in C33.", "In 3 doped hafnias, the standard deviation between two or three quasi-random arrangements was 0 to 2% in the monoclinic phase's mean static permittivity, 1 to 5% in the polar one's, 18 to 39% in the tetragonal one's and 7 to 43% in e33.", "In 5 doped zirconias, the standard deviation between two or three quasi-random arrangements was 0 to 1% in the monoclinic phase's mean static permittivity, 1 to 10% in the polar one's, 2 to 7% in the tetragonal one's and 3 to 32% in e33."], "doubts": ["Some of these results are doubtful; see the notes after them."], "phases": {"polar orthorhombic (Pca2₁)": {"mean_static_permittivity": {"r²SCAN+rVV10": 29.3, "r²SCAN": 31.5, "PBEsol": 31.6, "LDA": 28.8}, "static_permittivity_normal_to_the_film": {"r²SCAN+rVV10": 27.9, "r²SCAN": 30.0, "PBEsol": 30.2, "LDA": 28.3}, "static_permittivity_11_22_33": {"r²SCAN+rVV10": [21.4, 30.1, 36.3], "r²SCAN": [21.5, 32.4, 40.6], "PBEsol": [22.9, 32.8, 39.0], "LDA": [22.0, 29.9, 34.7]}, "mean_optical_permittivity": {"r²SCAN+rVV10": 4.82, "r²SCAN": 4.79, "PBEsol": 5.25, "LDA": 5.26}, "e33_C_per_m2": {"r²SCAN+rVV10": -1.74, "r²SCAN": -2.3, "PBEsol": -1.83, "LDA": -1.51}, "e31_C_per_m2": {"r²SCAN+rVV10": -3.4, "r²SCAN": -4.74, "PBEsol": -3.51, "LDA": -2.16}, "e32_C_per_m2": {"r²SCAN+rVV10": -2.43, "r²SCAN": -3.09, "PBEsol": -2.55, "LDA": -2.0}, "e15_C_per_m2": {"r²SCAN+rVV10": -0.43, "r²SCAN": -0.55, "PBEsol": -0.44, "LDA": -0.24}, "e24_C_per_m2": {"r²SCAN+rVV10": 0.82, "r²SCAN": 0.76, "PBEsol": 0.87, "LDA": 0.98}, "d33f_pm_per_V": {"r²SCAN+rVV10": 2.74, "r²SCAN": 3.12, "PBEsol": 3.45, "LDA": 3.8}, "C11_C22_C33_GPa": {"r²SCAN+rVV10": [244, 361, 369], "r²SCAN": [176, 342, 354], "PBEsol": [233, 343, 353], "LDA": [303, 374, 379]}, "C23_C13_C12_GPa": {"r²SCAN+rVV10": [103, 56, 77], "r²SCAN": [89, 25, 43], "PBEsol": [99, 56, 74], "LDA": [115, 87, 109]}, "C44_C55_C66_GPa": {"r²SCAN+rVV10": [71, 36, 82], "r²SCAN": [68, 10, 72], "PBEsol": [65, 29, 75], "LDA": [70, 48, 87]}, "gap_eV": {"r²SCAN+rVV10": 3.96, "r²SCAN": 4.05, "PBEsol": 3.59, "LDA": 3.54, "HSE06": 5.1}, "lattice_constants_A": {"r²SCAN+rVV10": [5.307, 5.101, 5.124], "r²SCAN": [5.325, 5.113, 5.135], "PBEsol": [5.296, 5.094, 5.115], "LDA": [5.244, 5.055, 5.075]}, "what_explains_them_in_r²SCAN+rVV10": {"angles_deg": [92.2, 92.1, 92.0], "volume_per_cation_site_A3": 34.6, "density_g_per_cm3": 7.714, "by_element": {"Sc": {"coordination": 5.9, "bond_A": 2.138, "bader_charge_e": 2.12, "mean_born_charge_e": 3.92, "shift_against_O_pm_per_MV_per_cm": 1.76, "shift_against_O_pm_per_percent_of_strain": -1.87}, "Hf": {"coordination": 6.5, "bond_A": 2.14, "bader_charge_e": 2.73, "mean_born_charge_e": 5.21, "shift_against_O_pm_per_MV_per_cm": 1.22, "shift_against_O_pm_per_percent_of_strain": -1.07}, "Zr": {"coordination": 6.4, "bond_A": 2.148, "bader_charge_e": 2.69, "mean_born_charge_e": 5.3, "shift_against_O_pm_per_MV_per_cm": 1.47, "shift_against_O_pm_per_percent_of_strain": -1.24}, "O": {"coordination": 3.3, "bond_A": 2.145, "bader_charge_e": -1.36, "mean_born_charge_e": -2.63}}, "mean_stress_in_the_plane_GPa": 8.3, "anions'_mean_polar_shift_A": 0.224, "vacancies'_and_guest_anions'_sites": [{"what": "anion vacancy", "bonded_sites": ["Hf", "Sc", "Zr"], "nearest_dopant_A": 2.1}], "effective_polar_frequency_per_cm": 259, "ions'_part_of_the_permittivity_33": {"linear": 31.4, "between fields of ±1 MV/cm": 31.6}, "with_the_ions_clamped": {"e33_C_per_m2": 0.55, "C33_GPa": 417}, "ions'_part_of_e33_C_per_m2": {"linear": -2.28, "between strains of ±0.5%": -2.29}}}, "tetragonal (P4₂/nmc)": {"orientation": "It has its fourfold axis at about 55° to the film's normal.", "mean_static_permittivity": {"r²SCAN+rVV10": 28.1, "r²SCAN": 26.9, "PBEsol": 29.3, "LDA": 26.9}, "static_permittivity_normal_to_the_film": {"r²SCAN+rVV10": 23.4, "r²SCAN": 23.2, "PBEsol": 24.6, "LDA": 23.5}, "static_permittivity's_principal_values": {"r²SCAN+rVV10": [20.1, 27.2, 37.0], "r²SCAN": [18.7, 25.7, 36.2], "PBEsol": [21.7, 28.2, 37.9], "LDA": [21.0, 28.8, 30.9]}, "mean_optical_permittivity": {"r²SCAN+rVV10": 4.82, "r²SCAN": 4.76, "PBEsol": 5.24, "LDA": 5.26}, "gap_eV": {"r²SCAN+rVV10": 4.35, "r²SCAN": 4.35, "PBEsol": 3.89, "LDA": 3.89, "HSE06": 5.52}, "lattice_constants_A": {"r²SCAN+rVV10": [5.231, 5.134, 5.095], "r²SCAN": [5.26, 5.123, 5.133], "PBEsol": [5.215, 5.13, 5.088], "LDA": [5.164, 5.089, 5.049]}, "share_of_Hf_and_Zr_with_eight_bonds_of_those_that_vacancies_allow": {"r²SCAN+rVV10": 0.15, "r²SCAN": 0.15, "PBEsol": 0.15, "LDA": 0.3}, "what_explains_them_in_r²SCAN+rVV10": {"angles_deg": [92.1, 93.4, 92.5], "volume_per_cation_site_A3": 34.08, "density_g_per_cm3": 7.831, "by_element": {"Sc": {"coordination": 6.1, "bond_A": 2.137, "bader_charge_e": 2.12, "mean_born_charge_e": 3.89, "shift_against_O_pm_per_MV_per_cm": 1.02}, "Hf": {"coordination": 6.4, "bond_A": 2.13, "bader_charge_e": 2.73, "mean_born_charge_e": 5.19, "shift_against_O_pm_per_MV_per_cm": 0.99}, "Zr": {"coordination": 6.4, "bond_A": 2.144, "bader_charge_e": 2.69, "mean_born_charge_e": 5.28, "shift_against_O_pm_per_MV_per_cm": 1.28}, "O": {"coordination": 3.3, "bond_A": 2.14, "bader_charge_e": -1.36, "mean_born_charge_e": -2.62}}, "mean_stress_in_the_plane_GPa": 4.3, "anions'_mean_tetragonal_shift_along_a_b_c_A": [0.3, 0.02, 0.01], "vacancies'_and_guest_anions'_sites": [{"what": "anion vacancy", "bonded_sites": ["Hf", "Hf", "Sc", "Zr"], "nearest_dopant_A": 2.0}], "effective_polar_frequency_per_cm": 265, "ions'_part_of_the_permittivity_33": {"linear": 26.6, "between fields of ±1 MV/cm": 27.3}}}, "monoclinic (P2₁/c)": {"orientation": "It has its long axis (when stress-free) at about 55° to the film's normal, its twofold axis at about 55° to the film's normal and the normal within its obtuse angle.", "mean_static_permittivity": {"r²SCAN+rVV10": 19.6, "r²SCAN": 20.0, "PBEsol": 20.6, "LDA": 19.5}, "static_permittivity_normal_to_the_film": {"r²SCAN+rVV10": 19.5, "r²SCAN": 19.8, "PBEsol": 20.4, "LDA": 19.3}, "static_permittivity's_principal_values": {"r²SCAN+rVV10": [16.4, 20.2, 22.3], "r²SCAN": [16.5, 20.6, 23.0], "PBEsol": [16.9, 21.3, 23.5], "LDA": [16.3, 20.3, 22.0]}, "mean_optical_permittivity": {"r²SCAN+rVV10": 4.8, "r²SCAN": 4.77, "PBEsol": 5.21, "LDA": 5.23}, "gap_eV": {"r²SCAN+rVV10": 4.04, "r²SCAN": 4.14, "PBEsol": 3.62, "LDA": 3.54, "HSE06": 5.19}, "lattice_constants_A": {"r²SCAN+rVV10": [5.146, 5.331, 4.982], "r²SCAN": [5.167, 5.339, 4.996], "PBEsol": [5.14, 5.328, 4.972], "LDA": [5.09, 5.292, 4.93]}, "what_explains_them_in_r²SCAN+rVV10": {"angles_deg": [91.1, 95.8, 91.2], "volume_per_cation_site_A3": 33.98, "density_g_per_cm3": 7.854, "by_element": {"Sc": {"coordination": 6.1, "bond_A": 2.13, "bader_charge_e": 2.11, "mean_born_charge_e": 3.9, "shift_against_O_pm_per_MV_per_cm": 0.55}, "Hf": {"coordination": 6.7, "bond_A": 2.127, "bader_charge_e": 2.72, "mean_born_charge_e": 5.16, "shift_against_O_pm_per_MV_per_cm": 0.57}, "Zr": {"coordination": 6.6, "bond_A": 2.138, "bader_charge_e": 2.68, "mean_born_charge_e": 5.25, "shift_against_O_pm_per_MV_per_cm": 0.62}, "O": {"coordination": 3.4, "bond_A": 2.131, "bader_charge_e": -1.35, "mean_born_charge_e": -2.6}}, "mean_stress_in_the_plane_GPa": 0.4, "vacancies'_and_guest_anions'_sites": [{"what": "anion vacancy", "bonded_sites": ["Hf", "Sc", "Zr"], "nearest_dopant_A": 2.0}], "effective_polar_frequency_per_cm": 336, "ions'_part_of_the_permittivity_33": {"linear": 16.0, "between fields of ±1 MV/cm": 16.0}}}}, "changes": {"from": "Hf0.5Zr0.5O2 with Sc on 6.25% of the cation sites and compensating vacancies on 1.56% of the O sites, as a (111) film at 0% biaxial strain", "the polar phase's static permittivity normal to the film": {"r²SCAN+rVV10": 5.5, "r²SCAN": 7.0, "PBEsol": 6.5, "LDA": 5.9, "methods_agree_on_the_sign": "yes"}, "the polar phase's e33, in C/m²": {"r²SCAN+rVV10": -0.5, "r²SCAN": -1.2, "PBEsol": -0.65, "LDA": -0.16, "methods_agree_on_the_sign": "yes"}, "the polar phase's d33 with its plane clamped, in pm/V": {"r²SCAN+rVV10": 4.27, "r²SCAN": 4.76, "PBEsol": 4.87, "LDA": 4.98, "methods_agree_on_the_sign": "yes"}, "the tetragonal phase's static permittivity normal to the film, with its fourfold axis at about 55° to the film's normal": {"r²SCAN+rVV10": -28.1, "r²SCAN": -55.0, "PBEsol": -28.3, "LDA": -18.2, "methods_agree_on_the_sign": "yes"}}, "r²SCAN+rVV10_structure_of_the_polar_phase": {"cell_A": [[10.61, -0.185, -0.208], [-0.186, 10.198, -0.208], [-0.186, -0.185, 10.244]], "fractional_positions": {"Sc": "0.9829 0.9924 0.9961; 0.7816 0.4751 0.7366", "Hf": "0.9835 0.9886 0.5042; 0.0162 0.7587 0.2471; 0.9854 0.4905 0.4967; 0.0158 0.2558 0.7508; 0.7355 0.7560 0.5044; 0.7348 0.2570 0.5000; 0.4900 0.7576 0.7335; 0.5118 0.7554 0.2475; 0.4877 0.4891 0.0038; 0.4885 0.4885 0.5048; 0.5166 0.2596 0.7494; 0.2674 0.9966 0.2484; 0.2337 0.7593 0.0031; 0.2311 0.7616 0.5011; 0.2349 0.2585 0.0047", "Zr": "0.0116 0.7544 0.7505; 0.9831 0.4908 0.9990; 0.0130 0.2515 0.2411; 0.7667 0.9949 0.7483; 0.7695 0.9983 0.2569; 0.7424 0.7674 0.0166; 0.7661 0.4977 0.2536; 0.7381 0.2580 0.0031; 0.4862 0.9873 0.9958; 0.4843 0.9931 0.4984; 0.5133 0.2562 0.2457; 0.2605 0.0000 0.7516; 0.2685 0.4945 0.7554; 0.2663 0.4970 0.2528; 0.2335 0.2581 0.5006", "O": "0.8503 0.8586 0.8759; 0.8845 0.8583 0.6275; 0.8589 0.8597 0.3792; 0.8875 0.8623 0.1312; 0.9152 0.6020 0.8340; 0.8267 0.5949 0.5713; 0.9354 0.5974 0.3273; 0.8198 0.5987 0.0788; 0.8672 0.3503 0.8722; 0.8914 0.3564 0.6224; 0.8553 0.3621 0.3753; 0.8884 0.3666 0.1256; 0.9326 0.0933 0.8218; 0.8173 0.0921 0.5734; 0.9351 0.0969 0.3359; 0.8247 0.1045 0.0885; 0.6040 0.8535 0.8762; 0.6290 0.8902 0.6257; 0.6085 0.8887 0.3767; 0.6386 0.8977 0.1265; 0.5853 0.6476 0.5983; 0.6797 0.6574 0.3295; 0.5774 0.6554 0.0802; 0.6141 0.3952 0.8769; 0.6384 0.3869 0.6240; 0.6086 0.3916 0.3776; 0.6370 0.3921 0.1259; 0.6775 0.1498 0.8297; 0.5715 0.1570 0.5784; 0.6792 0.1567 0.3269; 0.5715 0.1558 0.0746; 0.3522 0.8605 0.8704; 0.3789 0.8682 0.6204; 0.3563 0.8612 0.3711; 0.3908 0.8613 0.1223; 0.4433 0.5977 0.8359; 0.3337 0.6122 0.5930; 0.4347 0.6009 0.3393; 0.3256 0.6002 0.0824; 0.3628 0.3597 0.8776; 0.3907 0.3647 0.6288; 0.3583 0.3658 0.3793; 0.3875 0.3622 0.1276; 0.4343 0.0938 0.8255; 0.3188 0.0999 0.5771; 0.4328 0.0979 0.3291; 0.3233 0.0960 0.0768; 0.1078 0.8879 0.8777; 0.1322 0.8940 0.6251; 0.1093 0.8918 0.3791; 0.1414 0.8874 0.1298; 0.1780 0.6521 0.8298; 0.0762 0.6554 0.5777; 0.1808 0.6565 0.3286; 0.0728 0.6563 0.0777; 0.1138 0.3938 0.8764; 0.1397 0.3962 0.6244; 0.1074 0.3895 0.3738; 0.1390 0.3935 0.1245; 0.1813 0.1611 0.8265; 0.0708 0.1566 0.5786; 0.1822 0.1563 0.3224; 0.0751 0.1573 0.0733"}}, "notes_on_the_results": {"doubts": ["In every method the tetragonal cell has distorted with the cell's own period, and only 15 to 30% of the Hf and Zr that could have eight bonds keep them. That can halve its permittivity."]}, "run_times": ["one phase's search with PET-MAD, and its r²SCAN+rVV10 relaxations in our DFT code, 3 runs (95 atoms): 752 to 953 s each on 4 vCPUs (AMD EPYC).", "one phase's search with PET-MAD, and its r²SCAN+rVV10 relaxations in our DFT code, 3 runs (95 atoms): 1,273 to 1,340 s each on 8 vCPUs (AMD EPYC).", "one phase's r²SCAN+rVV10 relaxations in our DFT code as a clamped film, with starts and steps from PET-MAD, 3 runs (95 atoms): 185 to 910 s each on 8 vCPUs (AMD EPYC).", "r²SCAN+rVV10 relaxations and responses to fields and strains, for 3 phases, in our DFT code (95 atoms): 3,923 s on 16 vCPUs (AMD EPYC).", "the phases relaxed again in r²SCAN, in our DFT code, with steps from PET-MAD (95 atoms): 238 s on 8 vCPUs (AMD EPYC).", "r²SCAN relaxations and responses to fields and strains, for 3 phases, in our DFT code (95 atoms): 2,211 s on 16 vCPUs (Intel Xeon).", "the phases relaxed again in PBEsol, in our DFT code, with steps from PET-MAD (95 atoms): 170 s on 8 vCPUs (AMD EPYC).", "PBEsol relaxations and responses to fields and strains, for 3 phases, in our DFT code (95 atoms): 1,590 s on 16 vCPUs (AMD EPYC).", "the phases relaxed again in LDA, in our DFT code, with steps from PET-MAD (95 atoms): 238 s on 8 vCPUs (AMD EPYC).", "LDA relaxations and responses to fields and strains, for 3 phases, in our DFT code (95 atoms): 1,435 s on 16 vCPUs (AMD EPYC).", "HSE06 single points in our DFT code, with a search for lower electronic states (95 atoms): 30 s on one H200."]}